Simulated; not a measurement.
{"formula": "AgInZrTe3", "space_group": "P2_1/m", "property": "spin–orbit splittings at the band edges", "method": {"name": "r²SCAN with spin–orbit coupling", "program": "dft", "known_error": "In our tests on 11 semiconductors with no atom heavier than tellurium, r²SCAN's split-off energies were typically 5% under the measured ones (in Carrier and Wei, arXiv:cond-mat/0403409), while its gaps are usually too narrow, and its spin splittings have had only one test against measurement (Sakano et al., arXiv:1205.3005)."}, "notes": ["The bands, and so the gap, were made self-consistent with spin–orbit coupling, with no atom moved.", "The crystal has an inversion, which with time reversal keeps every level twofold, so no band's spins are split.", "Coordinates of k are in the reciprocal axes of the conventional cell.", "The remaining notes are on the crystal's structure and ground state.", "r²SCAN+rVV10 puts Cu's and Ag's filled d levels too high, so such a compound's gap is typically 0.6 to 1.1 eV too narrow, and can close."], "structure": {"cell": {"a": 8.839, "b": 4.147, "c": 10.005, "beta": 107.73}, "sites": [["Ag", "2e", 0.0787, 0.25, 0.0968], ["In", "2e", 0.2242, 0.25, 0.7583], ["Zr", "2e", 0.6932, 0.25, 0.672], ["Te", "2e", 0.096, 0.25, 0.3766], ["Te", "2e", 0.5526, 0.25, 0.3589], ["Te", "2e", 0.7337, 0.25, 0.9659]], "relaxed_in": "r²SCAN+rVV10", "starting_structure": "a calculated one from the Alexandria database"}, "values": {"r²SCAN_gap_without_the_coupling_eV": 0.08, "r²SCAN_gap_with_the_coupling_eV": 0.07, "valence_top_at": "near k = (0.5, 0.05, −0.49)", "conduction_bottom_at": "near k = (0.37, 0, −0.04)", "valence_spin_splitting_meV": 0, "valence_spin_splitting_coefficient_α_eV_Å": 0, "conduction_spin_splitting_meV": 0, "conduction_spin_splitting_coefficient_α_eV_Å": 0}, "ground_state": {"method": "r²SCAN+rVV10", "program": "dft", "energy_above_hull_meV_per_atom": 66, "magnetic_order": "none"}, "notes_on_the_results": {"notes": ["Without the coupling, neither edge is a threefold level that lies clear of the other bands, so no split-off energy is given."]}, "run_times": {"this_property": ["r²SCAN single point, 2 runs (12 atoms): 13 s (30 k-points) and 23 s (120 k-points) on 4 vCPUs (AMD EPYC).", "r²SCAN single point with band energies, 3 runs (12 atoms, 60 k-points): from 10 s (bands at 47 k-points) to 21 s (bands at 133 k-points) on 16 vCPUs (AMD EPYC), summing to 48 s.", "r²SCAN single point with band energies (12 atoms, 60 k-points, bands at 27 k-points): 26 s on 4 vCPUs (AMD EPYC).", "r²SCAN+SOC single point with band energies (12 atoms, 48 k-points, with a search for the band edges over many further k-points): 25 s on 16 vCPUs (AMD EPYC).", "Together these used 24 vCPU-minutes."]}}